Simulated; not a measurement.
{"series": "On ZnF₂(110), one Zn atom takes one Br after another", "what_changes": "their number", "about": "These values are gathered from the members' own records, and the series may have further members that aren't given here. A pair of members is compared in the methods that have both. The methods disagree on it if two put it in opposite orders, each by more than any stated margin, and it's otherwise too close to tell if one is within that margin. Signs are counted likewise. A percentage is null where the mean size is within the margin. Agreement between methods doesn't show that they're right.", "quantities": [{"quantity": "the energy to take up the last ligand from its acid, in eV", "methods_and_checks": ["A model of a step in thermal atomic layer etching. Materials and reagents are varied systematically, so this pair needn't be a known or workable etch. Each value is the energy of its equation's right side less the left, so a large positive one is a very unfavourable step. What isn't in square brackets is a gas. Each gas is the one written molecule, though some would condense or form dimers, as those of Al and Ga do strongly. Plane-wave PAW DFT, with no zero-point terms. Learned potentials proposed the structures, r²SCAN+rVV10 converged them, and any other method is a single point on those. RPBE has no dispersion term, so can put a state that dispersion binds, as it does a large adsorbed molecule, far too high. This sort missed our check against the temperatures at which chlorosilanes and TiCl₄ begin to etch fluoride powders, which tests only an order. Over 17 cases, the energy of an atom's whole removal from one flat face in r²SCAN+rVV10 put 28 of 38 like pairs (74%) in the measured order, where the mark was 75% and chance gives 50%. Those cases rest on seven slabs, and no other ligand or sort of surface was tested. With two or more ligands on the atom, one search alone can miss a far lower form. "], "members": [{"member": "1", "note": "[surface] + HBr → [Zn with 1 Br] + HF.", "r²SCAN+rVV10": -0.42, "HSE06-D3(BJ)": -0.5, "rev-vdW-DF2": -0.44, "RPBE": -0.2, "ωB97M-V": -0.45}, {"member": "2", "note": "[Zn with 1 Br] + HBr → [Zn with 2 Br] + HF.", "r²SCAN+rVV10": -0.36, "HSE06-D3(BJ)": -0.49, "rev-vdW-DF2": -0.3, "RPBE": 0.04, "ωB97M-V": -0.33}], "agreement": {"margin": 0.03, "all methods but RPBE": {"on_each_member's_sign": {"agree": 2, "disagree": 0}, "on_each_pair's_order": {"agree": 0, "disagree": 0, "too_close_to_tell": 1}}, "all methods": {"on_each_member's_sign": {"agree": 1, "disagree": 1}, "on_each_pair's_order": {"agree": 0, "disagree": 0, "too_close_to_tell": 1}}, "HSE06-D3(BJ) against r²SCAN+rVV10": {"on_each_member's_sign": {"agree": 2, "disagree": 0}, "on_each_pair's_order": {"agree": 0, "disagree": 0, "too_close_to_tell": 1}, "mean_difference": -0.105, "mean_absolute_difference_as_percent_of_the_mean_size": 26.9, "mean_absolute_difference_in_changes_between_members_as_percent_of_their_mean_size": 83.3}, "rev-vdW-DF2 against r²SCAN+rVV10": {"on_each_member's_sign": {"agree": 2, "disagree": 0}, "on_each_pair's_order": {"agree": 1, "disagree": 0}, "mean_difference": 0.02, "mean_absolute_difference_as_percent_of_the_mean_size": 10.3, "mean_absolute_difference_in_changes_between_members_as_percent_of_their_mean_size": 133.3}, "ωB97M-V against r²SCAN+rVV10": {"on_each_member's_sign": {"agree": 2, "disagree": 0}, "on_each_pair's_order": {"agree": 1, "disagree": 0}, "mean_difference": 0.0, "mean_absolute_difference_as_percent_of_the_mean_size": 7.7, "mean_absolute_difference_in_changes_between_members_as_percent_of_their_mean_size": 100.0}, "RPBE against r²SCAN+rVV10": {"on_each_member's_sign": {"agree": 1, "disagree": 1}, "on_each_pair's_order": {"agree": 1, "disagree": 0}, "mean_difference": 0.31, "mean_absolute_difference_as_percent_of_the_mean_size": 79.5, "mean_absolute_difference_in_changes_between_members_as_percent_of_their_mean_size": 300.0}}}, {"quantity": "the energy for the atom to leave with its ligands, in eV", "methods_and_checks": ["A model of a step in thermal atomic layer etching. Materials and reagents are varied systematically, so this pair needn't be a known or workable etch. Each value is the energy of its equation's right side less the left, so a large positive one is a very unfavourable step. What isn't in square brackets is a gas. Each gas is the one written molecule, though some would condense or form dimers, as those of Al and Ga do strongly. Plane-wave PAW DFT, with no zero-point terms. Learned potentials proposed the structures, r²SCAN+rVV10 converged them, and any other method is a single point on those. RPBE has no dispersion term, so can put a state that dispersion binds, as it does a large adsorbed molecule, far too high. This sort missed our check against the temperatures at which chlorosilanes and TiCl₄ begin to etch fluoride powders, which tests only an order. Over 17 cases, the energy of an atom's whole removal from one flat face in r²SCAN+rVV10 put 28 of 38 like pairs (74%) in the measured order, where the mark was 75% and chance gives 50%. Those cases rest on seven slabs, and no other ligand or sort of surface was tested. With two or more ligands on the atom, one search alone can miss a far lower form. "], "members": [{"member": "1", "note": "[Zn with 1 Br] → [vacancy] + ZnFBr. In r²SCAN+rVV10 the vacancy can heal by 0.7 eV.", "r²SCAN+rVV10": 3.61, "HSE06-D3(BJ)": 3.17, "rev-vdW-DF2": 2.76, "RPBE": 1.23, "ωB97M-V": 3.44}, {"member": "2", "note": "[Zn with 2 Br] → [vacancy] + ZnBr₂. In r²SCAN+rVV10 the vacancy can heal by 0.7 eV.", "r²SCAN+rVV10": 3.15, "HSE06-D3(BJ)": 2.75, "rev-vdW-DF2": 2.31, "RPBE": 0.43, "ωB97M-V": 2.93}], "agreement": {"margin": 0.03, "all methods but RPBE": {"on_each_member's_sign": {"agree": 2, "disagree": 0}, "on_each_pair's_order": {"agree": 1, "disagree": 0}}, "all methods": {"on_each_member's_sign": {"agree": 2, "disagree": 0}, "on_each_pair's_order": {"agree": 1, "disagree": 0}}, "HSE06-D3(BJ) against r²SCAN+rVV10": {"on_each_member's_sign": {"agree": 2, "disagree": 0}, "on_each_pair's_order": {"agree": 1, "disagree": 0}, "mean_difference": -0.42, "mean_absolute_difference_as_percent_of_the_mean_size": 12.4, "mean_absolute_difference_in_changes_between_members_as_percent_of_their_mean_size": 8.7}, "rev-vdW-DF2 against r²SCAN+rVV10": {"on_each_member's_sign": {"agree": 2, "disagree": 0}, "on_each_pair's_order": {"agree": 1, "disagree": 0}, "mean_difference": -0.845, "mean_absolute_difference_as_percent_of_the_mean_size": 25.0, "mean_absolute_difference_in_changes_between_members_as_percent_of_their_mean_size": 2.2}, "ωB97M-V against r²SCAN+rVV10": {"on_each_member's_sign": {"agree": 2, "disagree": 0}, "on_each_pair's_order": {"agree": 1, "disagree": 0}, "mean_difference": -0.195, "mean_absolute_difference_as_percent_of_the_mean_size": 5.8, "mean_absolute_difference_in_changes_between_members_as_percent_of_their_mean_size": 10.9}, "RPBE against r²SCAN+rVV10": {"on_each_member's_sign": {"agree": 2, "disagree": 0}, "on_each_pair's_order": {"agree": 1, "disagree": 0}, "mean_difference": -2.55, "mean_absolute_difference_as_percent_of_the_mean_size": 75.4, "mean_absolute_difference_in_changes_between_members_as_percent_of_their_mean_size": 73.9}}}, {"quantity": "the energy of the whole removal from this site, in eV", "methods_and_checks": ["A model of a step in thermal atomic layer etching. Materials and reagents are varied systematically, so this pair needn't be a known or workable etch. Each value is the energy of its equation's right side less the left, so a large positive one is a very unfavourable step. What isn't in square brackets is a gas. Each gas is the one written molecule, though some would condense or form dimers, as those of Al and Ga do strongly. Plane-wave PAW DFT, with no zero-point terms. Learned potentials proposed the structures, r²SCAN+rVV10 converged them, and any other method is a single point on those. RPBE has no dispersion term, so can put a state that dispersion binds, as it does a large adsorbed molecule, far too high. This sort missed our check against the temperatures at which chlorosilanes and TiCl₄ begin to etch fluoride powders, which tests only an order. Over 17 cases, the energy of an atom's whole removal from one flat face in r²SCAN+rVV10 put 28 of 38 like pairs (74%) in the measured order, where the mark was 75% and chance gives 50%. Those cases rest on seven slabs, and no other ligand or sort of surface was tested. With two or more ligands on the atom, one search alone can miss a far lower form. "], "members": [{"member": "1", "note": "[surface] + HBr → [vacancy] + ZnFBr + HF. In r²SCAN+rVV10 the vacancy can heal by 0.7 eV.", "r²SCAN+rVV10": 3.19, "HSE06-D3(BJ)": 2.67, "rev-vdW-DF2": 2.31, "RPBE": 1.03, "ωB97M-V": 2.99}, {"member": "2", "note": "[surface] + 2 HBr → [vacancy] + ZnBr₂ + 2 HF. In r²SCAN+rVV10 the vacancy can heal by 0.7 eV.", "r²SCAN+rVV10": 2.38, "HSE06-D3(BJ)": 1.76, "rev-vdW-DF2": 1.56, "RPBE": 0.27, "ωB97M-V": 2.15}], "agreement": {"margin": 0.03, "all methods but RPBE": {"on_each_member's_sign": {"agree": 2, "disagree": 0}, "on_each_pair's_order": {"agree": 1, "disagree": 0}}, "all methods": {"on_each_member's_sign": {"agree": 2, "disagree": 0}, "on_each_pair's_order": {"agree": 1, "disagree": 0}}, "HSE06-D3(BJ) against r²SCAN+rVV10": {"on_each_member's_sign": {"agree": 2, "disagree": 0}, "on_each_pair's_order": {"agree": 1, "disagree": 0}, "mean_difference": -0.57, "mean_absolute_difference_as_percent_of_the_mean_size": 20.5, "mean_absolute_difference_in_changes_between_members_as_percent_of_their_mean_size": 12.3}, "rev-vdW-DF2 against r²SCAN+rVV10": {"on_each_member's_sign": {"agree": 2, "disagree": 0}, "on_each_pair's_order": {"agree": 1, "disagree": 0}, "mean_difference": -0.85, "mean_absolute_difference_as_percent_of_the_mean_size": 30.5, "mean_absolute_difference_in_changes_between_members_as_percent_of_their_mean_size": 7.4}, "ωB97M-V against r²SCAN+rVV10": {"on_each_member's_sign": {"agree": 2, "disagree": 0}, "on_each_pair's_order": {"agree": 1, "disagree": 0}, "mean_difference": -0.215, "mean_absolute_difference_as_percent_of_the_mean_size": 7.7, "mean_absolute_difference_in_changes_between_members_as_percent_of_their_mean_size": 3.7}, "RPBE against r²SCAN+rVV10": {"on_each_member's_sign": {"agree": 2, "disagree": 0}, "on_each_pair's_order": {"agree": 1, "disagree": 0}, "mean_difference": -2.13, "mean_absolute_difference_as_percent_of_the_mean_size": 76.7, "mean_absolute_difference_in_changes_between_members_as_percent_of_their_mean_size": 6.2}}}, {"quantity": "the energy of the whole removal from the bulk crystal, in eV", "methods_and_checks": ["A model of a step in thermal atomic layer etching. Materials and reagents are varied systematically, so this pair needn't be a known or workable etch. Each value is the energy of its equation's right side less the left, so a large positive one is a very unfavourable step. What isn't in square brackets is a gas. Each gas is the one written molecule, though some would condense or form dimers, as those of Al and Ga do strongly. Plane-wave PAW DFT, with no zero-point terms. Learned potentials proposed the structures, r²SCAN+rVV10 converged them, and any other method is a single point on those. RPBE has no dispersion term, so can put a state that dispersion binds, as it does a large adsorbed molecule, far too high. This sort missed our check against the temperatures at which chlorosilanes and TiCl₄ begin to etch fluoride powders, which tests only an order. Over 17 cases, the energy of an atom's whole removal from one flat face in r²SCAN+rVV10 put 28 of 38 like pairs (74%) in the measured order, where the mark was 75% and chance gives 50%. Those cases rest on seven slabs, and no other ligand or sort of surface was tested. With two or more ligands on the atom, one search alone can miss a far lower form. "], "members": [{"member": "1", "note": "[Zn's share of the crystal] + HBr → ZnFBr + HF.", "r²SCAN+rVV10": 2.01, "HSE06-D3(BJ)": 1.66, "rev-vdW-DF2": 1.39, "RPBE": 0.48, "ωB97M-V": 1.86}, {"member": "2", "note": "[Zn's share of the crystal] + 2 HBr → ZnBr₂ + 2 HF.", "r²SCAN+rVV10": 1.2, "HSE06-D3(BJ)": 0.75, "rev-vdW-DF2": 0.64, "RPBE": -0.28, "ωB97M-V": 1.02}], "agreement": {"margin": 0.03, "all methods but RPBE": {"on_each_member's_sign": {"agree": 2, "disagree": 0}, "on_each_pair's_order": {"agree": 1, "disagree": 0}}, "all methods": {"on_each_member's_sign": {"agree": 1, "disagree": 1}, "on_each_pair's_order": {"agree": 1, "disagree": 0}}, "HSE06-D3(BJ) against r²SCAN+rVV10": {"on_each_member's_sign": {"agree": 2, "disagree": 0}, "on_each_pair's_order": {"agree": 1, "disagree": 0}, "mean_difference": -0.4, "mean_absolute_difference_as_percent_of_the_mean_size": 24.9, "mean_absolute_difference_in_changes_between_members_as_percent_of_their_mean_size": 12.3}, "rev-vdW-DF2 against r²SCAN+rVV10": {"on_each_member's_sign": {"agree": 2, "disagree": 0}, "on_each_pair's_order": {"agree": 1, "disagree": 0}, "mean_difference": -0.59, "mean_absolute_difference_as_percent_of_the_mean_size": 36.8, "mean_absolute_difference_in_changes_between_members_as_percent_of_their_mean_size": 7.4}, "ωB97M-V against r²SCAN+rVV10": {"on_each_member's_sign": {"agree": 2, "disagree": 0}, "on_each_pair's_order": {"agree": 1, "disagree": 0}, "mean_difference": -0.165, "mean_absolute_difference_as_percent_of_the_mean_size": 10.3, "mean_absolute_difference_in_changes_between_members_as_percent_of_their_mean_size": 3.7}, "RPBE against r²SCAN+rVV10": {"on_each_member's_sign": {"agree": 1, "disagree": 1}, "on_each_pair's_order": {"agree": 1, "disagree": 0}, "mean_difference": -1.5, "mean_absolute_difference_as_percent_of_the_mean_size": 93.8, "mean_absolute_difference_in_changes_between_members_as_percent_of_their_mean_size": 6.2}}}, {"quantity": "the energy to take up the last ligand from another reagent, in eV", "methods_and_checks": ["A model of a step in thermal atomic layer etching. Materials and reagents are varied systematically, so this pair needn't be a known or workable etch. Each value is the energy of its equation's right side less the left, so a large positive one is a very unfavourable step. What isn't in square brackets is a gas. Each gas is the one written molecule, though some would condense or form dimers, as those of Al and Ga do strongly. Plane-wave PAW DFT, with no zero-point terms. Learned potentials proposed the structures, r²SCAN+rVV10 converged them, and any other method is a single point on those. RPBE has no dispersion term, so can put a state that dispersion binds, as it does a large adsorbed molecule, far too high. This sort missed our check against the temperatures at which chlorosilanes and TiCl₄ begin to etch fluoride powders, which tests only an order. Over 17 cases, the energy of an atom's whole removal from one flat face in r²SCAN+rVV10 put 28 of 38 like pairs (74%) in the measured order, where the mark was 75% and chance gives 50%. Those cases rest on seven slabs, and no other ligand or sort of surface was tested. With two or more ligands on the atom, one search alone can miss a far lower form. "], "members": [{"member": "1", "note": "[surface] + SiBr₄ → [Zn with 1 Br] + SiFBr₃.", "r²SCAN+rVV10": -0.97, "HSE06-D3(BJ)": -0.91, "rev-vdW-DF2": -0.92, "RPBE": -0.66, "ωB97M-V": -0.98}, {"member": "2", "note": "[Zn with 1 Br] + SiBr₄ → [Zn with 2 Br] + SiFBr₃.", "r²SCAN+rVV10": -0.91, "HSE06-D3(BJ)": -0.89, "rev-vdW-DF2": -0.78, "RPBE": -0.42, "ωB97M-V": -0.86}], "agreement": {"margin": 0.03, "all methods but RPBE": {"on_each_member's_sign": {"agree": 2, "disagree": 0}, "on_each_pair's_order": {"agree": 0, "disagree": 0, "too_close_to_tell": 1}}, "all methods": {"on_each_member's_sign": {"agree": 2, "disagree": 0}, "on_each_pair's_order": {"agree": 0, "disagree": 0, "too_close_to_tell": 1}}, "HSE06-D3(BJ) against r²SCAN+rVV10": {"on_each_member's_sign": {"agree": 2, "disagree": 0}, "on_each_pair's_order": {"agree": 0, "disagree": 0, "too_close_to_tell": 1}, "mean_difference": 0.04, "mean_absolute_difference_as_percent_of_the_mean_size": 4.3, "mean_absolute_difference_in_changes_between_members_as_percent_of_their_mean_size": 66.7}, "rev-vdW-DF2 against r²SCAN+rVV10": {"on_each_member's_sign": {"agree": 2, "disagree": 0}, "on_each_pair's_order": {"agree": 1, "disagree": 0}, "mean_difference": 0.09, "mean_absolute_difference_as_percent_of_the_mean_size": 9.6, "mean_absolute_difference_in_changes_between_members_as_percent_of_their_mean_size": 133.3}, "ωB97M-V against r²SCAN+rVV10": {"on_each_member's_sign": {"agree": 2, "disagree": 0}, "on_each_pair's_order": {"agree": 1, "disagree": 0}, "mean_difference": 0.02, "mean_absolute_difference_as_percent_of_the_mean_size": 3.2, "mean_absolute_difference_in_changes_between_members_as_percent_of_their_mean_size": 100.0}, "RPBE against r²SCAN+rVV10": {"on_each_member's_sign": {"agree": 2, "disagree": 0}, "on_each_pair's_order": {"agree": 1, "disagree": 0}, "mean_difference": 0.4, "mean_absolute_difference_as_percent_of_the_mean_size": 42.6, "mean_absolute_difference_in_changes_between_members_as_percent_of_their_mean_size": 300.0}}}, {"quantity": "the energy of the whole removal from this site by that reagent, in eV", "methods_and_checks": ["A model of a step in thermal atomic layer etching. Materials and reagents are varied systematically, so this pair needn't be a known or workable etch. Each value is the energy of its equation's right side less the left, so a large positive one is a very unfavourable step. What isn't in square brackets is a gas. Each gas is the one written molecule, though some would condense or form dimers, as those of Al and Ga do strongly. Plane-wave PAW DFT, with no zero-point terms. Learned potentials proposed the structures, r²SCAN+rVV10 converged them, and any other method is a single point on those. RPBE has no dispersion term, so can put a state that dispersion binds, as it does a large adsorbed molecule, far too high. This sort missed our check against the temperatures at which chlorosilanes and TiCl₄ begin to etch fluoride powders, which tests only an order. Over 17 cases, the energy of an atom's whole removal from one flat face in r²SCAN+rVV10 put 28 of 38 like pairs (74%) in the measured order, where the mark was 75% and chance gives 50%. Those cases rest on seven slabs, and no other ligand or sort of surface was tested. With two or more ligands on the atom, one search alone can miss a far lower form. "], "members": [{"member": "1", "note": "[surface] + SiBr₄ → [vacancy] + ZnFBr + SiFBr₃. In r²SCAN+rVV10 the vacancy can heal by 0.7 eV.", "r²SCAN+rVV10": 2.64, "HSE06-D3(BJ)": 2.26, "rev-vdW-DF2": 1.83, "RPBE": 0.57, "ωB97M-V": 2.45}, {"member": "2", "note": "[surface] + 2 SiBr₄ → [vacancy] + ZnBr₂ + 2 SiFBr₃. In r²SCAN+rVV10 the vacancy can heal by 0.7 eV.", "r²SCAN+rVV10": 1.28, "HSE06-D3(BJ)": 0.95, "rev-vdW-DF2": 0.6, "RPBE": -0.64, "ωB97M-V": 1.08}], "agreement": {"margin": 0.03, "all methods but RPBE": {"on_each_member's_sign": {"agree": 2, "disagree": 0}, "on_each_pair's_order": {"agree": 1, "disagree": 0}}, "all methods": {"on_each_member's_sign": {"agree": 1, "disagree": 1}, "on_each_pair's_order": {"agree": 1, "disagree": 0}}, "HSE06-D3(BJ) against r²SCAN+rVV10": {"on_each_member's_sign": {"agree": 2, "disagree": 0}, "on_each_pair's_order": {"agree": 1, "disagree": 0}, "mean_difference": -0.355, "mean_absolute_difference_as_percent_of_the_mean_size": 18.1, "mean_absolute_difference_in_changes_between_members_as_percent_of_their_mean_size": 3.7}, "rev-vdW-DF2 against r²SCAN+rVV10": {"on_each_member's_sign": {"agree": 2, "disagree": 0}, "on_each_pair's_order": {"agree": 1, "disagree": 0}, "mean_difference": -0.745, "mean_absolute_difference_as_percent_of_the_mean_size": 38.0, "mean_absolute_difference_in_changes_between_members_as_percent_of_their_mean_size": 9.6}, "ωB97M-V against r²SCAN+rVV10": {"on_each_member's_sign": {"agree": 2, "disagree": 0}, "on_each_pair's_order": {"agree": 1, "disagree": 0}, "mean_difference": -0.195, "mean_absolute_difference_as_percent_of_the_mean_size": 9.9, "mean_absolute_difference_in_changes_between_members_as_percent_of_their_mean_size": 0.7}, "RPBE against r²SCAN+rVV10": {"on_each_member's_sign": {"agree": 1, "disagree": 1}, "on_each_pair's_order": {"agree": 1, "disagree": 0}, "mean_difference": -2.0, "mean_absolute_difference_as_percent_of_the_mean_size": 101.8, "mean_absolute_difference_in_changes_between_members_as_percent_of_their_mean_size": 11.0}}}]}